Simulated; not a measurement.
{"formula": "CdTe", "space_group": "F-43m", "property": "a dopant's or impurity's charge states, levels and formation energy", "of": {"defect": "In on Cd's site"}, "series": ["Guests on Cd's site in CdTe (F-43m)", "In on Cd's site in different crystals"], "results": {"r²SCAN+rVV10": {"method": {"name": "r²SCAN+rVV10 supercell at one k-point, searched from several starting structures in PBEsol, corrected for its size, and set against HSE06's band edges, with the energies of the states that are stable or nearly so from a larger supercell of 128 atoms at four k-points", "program": "VASP 6.6.1 for the supercells and the alignment of the band edges, and our DFT code for the host's permittivities, gap in HSE06 and competing phases, with our own scripts for the search, the relaxations and the size correction", "known_error": "As it's run here, 16 levels of single donors were 0.12 eV from measured ones on average, or 39% of their mean depth. It gave no value for 4 more, which may be the harder ones. The tests of the method as it's run here weren't blind: the calculation, and our rules for which values count, were refined after results on those cases had been seen, though nothing was fitted to them. With earlier builds and no larger supercell, a blind test missed our pass mark on 20 donors, whose depths were 0.15 eV from measured ones on average (75% of the mean depth). Formation energies were checked only for 8 interstitial 3d metals in Si, and were 0.43 eV (16%) from measured ones on average, and mostly too low.", "formation_energies": "They are VASP's, all lowered by 0.01 eV, which is our DFT code's difference from it on single points at a charge of +1, each with its own elements. That is because VASP's PAW files here are lighter."}, "values": {"host_band_gap_in_HSE06_eV": 1.57, "stable_charges": [1, 0], "transition_levels": [{"charges": "+1/0", "rests_on": "a hydrogen-like model with r²SCAN's band mass", "above_valence_band_eV": 1.56, "below_conduction_band_eV": 0.01, "kind": "shallow donor"}], "formation_energy_with_fermi_level_at_valence_band_top_eV": {"+1": -0.83, "0": 0.73, "-1": 2.65}, "formation_energy_with_fermi_level_in_mid_gap_eV": -0.05, "growth_for_these_energies": {"favours_the_defect": "most", "chemical_potentials_from_elements_at_0_K_eV": {"In": 0.0, "Cd": -0.16}, "in_equilibrium_with": ["solid InTe (structure by analogy)"]}}, "bader_charges": {"method": "Bader's partition of r²SCAN+rVV10's density in our DFT code, on VASP's structures and spins, in units of e. They are usually much smaller than formal charges.", "by_the_cell's_charge": {"+1": {"guest": 0.87, "atom_that_it_replaces": 0.61, "nearest_neighbours": [{"element": "Te", "count": 4, "mean_charge": -0.59, "in_the_perfect_crystal": -0.61}]}}}, "second_code": {"method": "Our DFT code repeated the stable states in r²SCAN+rVV10 as single points on VASP's structures and spins, with its own PAW files and its own energies of the elements. It then searched each for a lower electronic state, with the spin free and the atoms held. The structures, the band edges, any change in a larger supercell and any hydrogen-like estimate are taken from the first calculation, so those aren't checked.", "formation_energy_from_the_elements_in_mid_gap": {"VASP_eV": 0.12, "dft_eV": 0.11, "difference_as_percent": -8.2}, "search_by_charge": {"+1": "It found no state more than 0.05 eV lower."}}}, "HSE06": {"method": {"name": "HSE06 supercell at one k-point, with the atoms relaxed from where r²SCAN+rVV10 left them after a search in PBEsol, and corrected for its size, with r²SCAN+rVV10's changes of energy in a larger supercell of 128 atoms at four k-points", "program": "Our DFT code, after the semilocal runs in VASP 6.6.1, with our own scripts for the search, the relaxations and the size correction", "known_error": "As it's run here, 19 levels of single donors were 0.10 eV from measured ones on average, or 32% of their mean depth. It gave no value for 1 more, which may be the harder ones. The tests of the method as it's run here weren't blind: the calculation, and our rules for which values count, were refined after results on those cases had been seen, though nothing was fitted to them. With an earlier build of VASP, no larger supercell and the atoms held, a blind test missed our pass mark on 20 donors, whose depths were 0.13 eV from measured ones on average (59% of the mean depth)."}, "values": {"host_band_gap_eV": 1.57, "stable_charges": [1, 0], "transition_levels": [{"charges": "+1/0", "rests_on": "a hydrogen-like model with r²SCAN's band mass", "above_valence_band_eV": 1.56, "below_conduction_band_eV": 0.01, "kind": "shallow donor"}]}}, "DD-RSH-CAM": {"method": {"name": "DD-RSH-CAM supercell at one k-point, with the atoms relaxed from where r²SCAN+rVV10 left them after a search in PBEsol, and corrected for its size, with r²SCAN+rVV10's changes of energy in a larger supercell of 128 atoms at four k-points", "program": "Our DFT code, after the semilocal runs in VASP 6.6.1, with our own scripts for the search, the relaxations and the size correction", "known_error": "As it's run here, 20 levels of single donors were 0.15 eV from measured ones on average, or 50% of their mean depth, and mostly too deep. The tests of the method as it's run here weren't blind: the calculation, and our rules for which values count, were refined after results on those cases had been seen, though nothing was fitted to them. With an earlier build of VASP, no larger supercell and the atoms held, a blind test missed our pass mark on 17 donors, whose depths were 0.19 eV from measured ones on average (79% of the mean depth)."}, "values": {"host_band_gap_eV": 1.96, "stable_charges": [1, 0], "transition_levels": [{"charges": "+1/0", "rests_on": "a hydrogen-like model with r²SCAN's band mass", "above_valence_band_eV": 1.95, "below_conduction_band_eV": 0.01, "kind": "shallow donor"}]}}}, "agreement": "The functionals r²SCAN+rVV10, HSE06 and DD-RSH-CAM agree that this defect can turn positive (a donor level), and that it is stable at a charge of +1 and 0. A level counts here however deep it is, and needn't dope the crystal. The one level that can be compared is (+1/0): r²SCAN+rVV10, HSE06 and DD-RSH-CAM make it shallow by the same hydrogen-like model, and differ by under 1% of the gap. These results aren't independent: the hybrids start from r²SCAN+rVV10's structures and spins, or from each other's, and try no other charge, and r²SCAN+rVV10 takes HSE06's band edges.", "formation_energy_from_the_elements_in_mid_gap": {"about": "The guest comes from its element at 0 K, and any atom that it replaces returns to its own, so no compound limits their chemical potentials. The Fermi level is in the middle of HSE06's gap, and each method has its own lowest charge there. The elements have r²SCAN's structures and magnetic orders in each method, but for weak moments and moves worth under 0.05 eV, and any change that r²SCAN found in a larger supercell is added in each. Unless it's noted otherwise, the r²SCAN and rev-vdW-DF2 values are VASP's, shifted by our DFT code's difference from it on single points in r²SCAN. The HSE06 value comes from the same code and supercells as its levels, with no dispersion forces. The rev-vdW-DF2 value comes from single points in VASP on r²SCAN's structures and spins, at each charge within 0.5 eV of the lowest in r²SCAN. HSE06's and rev-vdW-DF2's formation energies haven't been checked against measurements.", "r²SCAN+rVV10": {"program": "VASP, shifted towards our DFT code", "charge": 1, "energy_eV": 0.11}, "HSE06": {"program": "our DFT code", "charge": 1, "energy_eV": 0.19, "by_charge_with_fermi_level_at_valence_band_top_eV": {"+1": -0.59}}, "rev-vdW-DF2": {"program": "VASP, shifted towards our DFT code", "charge": 1, "energy_eV": 0.18}, "agreement": {"on_the_sign": "they agree", "spread_eV": 0.08, "spread_as_percent_of_the_mean_size": 50}}, "explaining_quantities": {"about": "These are for the first supercell, and the charges that came out stable, except those whose energy is only an estimate. Each functional relaxes from the last one's structure, and stops once it's predicted to gain under 8 meV more (16 in r²SCAN, after its first step), so distances may be a few hundredths of an Å off its own minimum, or still the last one's. One k-point can split bonds that should be equal, by as much as 6% for a soft centre in a narrow gap, and so a splitting of that size doesn't show a real distortion. A guest's move off its site may be false too. Orbitals are Kohn–Sham ones at the supercell's one k-point, which misses the band edges, and count from that functional's own valence-band top with no correction for the cell's charge, so they aren't transition levels. The nearest atoms needn't all be bonded.", "host_band_edges_on_r²SCAN+rVV10's_structure_with_the_mean_potentials_aligned": {"r²SCAN+rVV10": {"valence_band_top_eV": 0.0, "conduction_band_bottom_eV": 1.17}, "HSE06": {"valence_band_top_eV": -0.25, "conduction_band_bottom_eV": 1.32}}, "host_static_permittivity_in_r²SCAN_principal_values": [10.4, 10.4, 10.4], "r²SCAN+rVV10": {"moments_and_shares": "within VASP's atomic spheres", "nearest_atoms_of_the_replaced_atom_Å": {"Te": [2.81, 2.82, 2.83, 2.83]}, "by_charge": {"+1": {"no_atom_moved_in_this_functional": true, "nearest_atoms_Å": {"Te": [2.83, 2.83, 2.84, 2.84]}, "guest_off_its_site_Å": 0.01, "largest_move_of_a_host_atom_Å": 0.06, "the_cell's_moment_μB": 0, "highest_filled_orbital": {"eV": -0.11, "percent_on_the_guest": 0}, "lowest_empty_orbital": {"eV": 1.72, "percent_on_the_guest": 28}}}}, "HSE06": {"moments_and_shares": "Hirshfeld's and Voronoi's, in our DFT code", "nearest_atoms_of_the_replaced_atom_Å": {"Te": [2.81, 2.82, 2.83, 2.83]}, "by_charge": {"+1": {"nearest_atoms_Å": {"Te": [2.79, 2.79, 2.8, 2.8]}, "guest_off_its_site_Å": 0.01, "largest_move_of_a_host_atom_Å": 0.05, "the_cell's_moment_μB": 0, "highest_filled_orbital": {"eV": -0.15, "percent_on_the_guest": 0}, "lowest_empty_orbital": {"eV": 2.26, "percent_on_the_guest": 17}}}}, "DD-RSH-CAM": {"moments_and_shares": "Hirshfeld's and Voronoi's, in our DFT code", "nearest_atoms_of_the_replaced_atom_Å": {"Te": [2.81, 2.82, 2.83, 2.83]}, "by_charge": {"+1": {"nearest_atoms_Å": {"Te": [2.8, 2.81, 2.81, 2.81]}, "guest_off_its_site_Å": 0.0, "largest_move_of_a_host_atom_Å": 0.06, "the_cell's_moment_μB": 0, "highest_filled_orbital": {"eV": -0.16, "percent_on_the_guest": 0}, "lowest_empty_orbital": {"eV": 2.6, "percent_on_the_guest": 19}}}}}, "structure": {"host": {"relaxed_in": "r²SCAN+rVV10", "relaxed_by": "our DFT code", "cell": {"a": 6.517}, "sites": [["Cd", "4a", 0, 0, 0], ["Te", "4c", 0.25, 0.25, 0.25]], "starting_structure": "a measured one from the Crystallography Open Database"}, "defect_in_r²SCAN+rVV10": {"supercell_vectors_Å": [[9.775, 0.0, -9.775], [0.0, 9.775, -9.775], [9.775, 9.775, 0.0]], "the_16_nearest_atoms_from_the_guest_by_charge_Å": {"+1": [["Te", 1.64, 1.62, 1.64], ["Te", -1.65, 1.62, -1.65], ["Te", -1.63, -1.66, 1.63], ["Te", 1.64, -1.65, -1.63], ["Cd", 0.04, 3.28, -3.28], ["Cd", 3.28, -3.28, 0.05], ["Cd", 3.28, 3.28, -0.03], ["Cd", -0.05, 3.28, 3.28], ["Cd", -3.28, 0.03, 3.28], ["Cd", -3.28, -3.28, -0.04], ["Cd", -3.29, 3.28, 0.03], ["Cd", 3.29, 0.03, -3.28], ["Cd", -3.28, -0.05, -3.28], ["Cd", 0.04, -3.28, 3.29], ["Cd", 3.28, -0.04, 3.29], ["Cd", -0.03, -3.3, -3.28]]}}}, "notes": {"on all the methods": ["Charges from +1 to −1 were calculated, in a supercell of 54 atoms whose images lie 13.8 Å apart. There, at one mean-value k-point, away from Γ, VASP relaxed 27 defect structures with PBEsol, and then, with r²SCAN+rVV10, the best at each charge that the defect held. A relaxation stops, often at its first step in the second functional, once it is predicted to gain under 4 meV more in the first or 8 meV in the second (16 after its first step), and that gain is counted. One that runs out of steps may have up to 50 meV left. The size correction (after Kumagai and Oba) uses a static permittivity of 10.4. Of the structures in PBEsol, 12 began from random distortions, at charges of +1, 0 and −1. Where PBEsol left other forms near the best there, the lowest few were relaxed in r²SCAN+rVV10 too. Last, three in PBEsol began from the best structure of a nearby charge. That stage found no clearly lower state that is counted.", "Only the nearest neighbours are listed, so longer bonds may be left out.", "Every value leaves out spin–orbit coupling, which in r²SCAN+rVV10 narrows the host's gap by 0.26 eV (22%).", "The host was relaxed with its symmetry kept. On a coarser k-mesh that both codes took, VASP's gap with the supercell's PAW files differs from our DFT code's in HSE06 by −0.092 eV (−5.8%), and in DD-RSH-CAM by −0.060 eV (−3.1%). The conduction-band bottom is set by our DFT code's gap, so depths below it from VASP's cells would change by as much against VASP's own.", "DD-RSH-CAM's share of exact exchange comes from the electronic permittivity in r²SCAN, and wasn't made self-consistent. Fitted to the screening in the random-phase approximation on r²SCAN's bands, its inverse range is 1.14 Å⁻¹.", "The search can still miss a lower structure. In 91 settled defects of a random sample, twelve further random starting structures at each charge that they held lowered the least energy at some Fermi level by over 0.1 eV in 11, in r²SCAN's first supercell. The median of those falls was 0.4 eV (17% of the gap), and the largest 1.9 eV. Counting unstable charges too, 27 of 424 states fell by over 0.1 eV. This record's values include no such further random structures.", "To scale any error here, 0.1 eV is 6.3% of this crystal's gap in HSE06. The tests and other runs of ours that the methods' notes cite mostly used earlier builds of the programs."], "on r²SCAN+rVV10": ["Aligned by the mean electrostatic potential, HSE06's valence-band top lies 0.25 eV below r²SCAN+rVV10's, and its conduction-band bottom 0.15 eV above r²SCAN+rVV10's, whose gap is 1.17 eV with the supercell's settings. Unless it is said below, a deep level stays put while those edges move, so its depth changes by that edge's shift.", "With r²SCAN+rVV10, VASP also relaxed the states that are stable or nearly so in a larger supercell, of 128 atoms whose images lie 18.4 Å apart, and corrected them likewise. That changed their energies by 0.00 eV at +1, −0.02 eV at 0 and +0.07 eV at −1. In that cell they and the perfect crystal were last relaxed with four k-points in place of one, which by itself changed their energies by up to 0.02 eV. But at 0 the run with four can't be used, as it didn't finish, moved the far atoms too or brought one of the defect's levels into a band. So the energy there is less sure, and takes that change from the nearest charge that has its own. The results include those changes, while the structures are the first cell's. Any other charge takes the change of the nearest one that was repeated. Counting from the valence-band top, the first cell alone gave (+1/0) shallow, about 0.013 eV from the conduction-band bottom by a hydrogen-like model.", "The level (+1/0) is shallow: no deeper state of its electron was found by a search that began in PBEsol, and a hydrogen-like model with a calculated band mass of 0.11 free-electron masses binds it by roughly 0.013 eV. No negative state was found to be stable in the gap (though the crossing (+1/−1) lies only 0.17 eV inside the conduction band).", "At a charge of +1, it has 4 Te at 2.84 Å, where Cd had 4 Te at 2.82 Å.", "At a charge of −1 it or the atoms near it can rearrange, but the best such structure that was found misses being stable by 0.34 eV where it comes nearest: it has 3 Te at 3.03 Å and 3 Cd at 3.30 to 3.34 Å, where Cd had 4 Te at 2.82 Å (of which 1 Te is now 4.23 Å away), and lies 2.0 Å off the site.", "With the Fermi level less than 0.83 eV above the valence-band top its energy is below zero, so it would form until it had pushed the Fermi level back.", "The chemical potentials rest on energies at 0 K in r²SCAN+rVV10, by our DFT code, of the elements, the host and any competing phases, each relaxed within its symmetry and searched for lower magnetic states in small cells. Those phases were picked from lists of known and predicted crystals by earlier calculations and learned potentials' estimates, so one may have been missed. Unmeasured cells that seem to be only the host with a little of the guest weren't counted.", "The formation energy depends only on the difference between the two chemical potentials, and other pairs may give the same."], "on HSE06": ["Our DFT code then relaxed the perfect cell and three of the defect's structures in HSE06, on the same lattice but without dispersion forces. The perfect cell's atoms hardly moved. The valence-band top is the perfect cell's highest level, moved by HSE06's step from its k-point to the true top, and the gap of 1.6 eV is HSE06's by our DFT code.", "At each structure's end our DFT code searched for a lower electronic state, with the net spin free. The atoms were held in that search, so it can miss a state that is lower only once they have moved. For the states that count it found none more than 0.03 eV lower.", "With r²SCAN+rVV10, VASP also relaxed the states that are stable or nearly so in a larger supercell, of 128 atoms whose images lie 18.4 Å apart, and corrected them likewise. That changed their energies by 0.00 eV at +1, −0.02 eV at 0 and +0.07 eV at −1. In that cell they and the perfect crystal were last relaxed with four k-points in place of one, which by itself changed their energies by up to 0.02 eV. But at 0 the run with four can't be used, as it didn't finish, moved the far atoms too or brought one of the defect's levels into a band. So the energy there is less sure, and takes that change from the nearest charge that has its own. HSE06 wasn't run in that cell, and its energies at those charges are given the same changes. Any other charge takes the change of the nearest one that was repeated.", "As the Fermi level rises through the gap, the defect's charge goes from +1 to 0. (+1/0) is shallow: no deeper state of its electron was found, and a hydrogen-like model with a calculated band mass of 0.11 free-electron masses binds it by roughly 0.013 eV. No negative state was found to be stable in the gap (though the crossing (+1/−1) lies only 0.25 eV inside the conduction band).", "Counting from the valence-band top, the study from r²SCAN+rVV10's energies, in the same gap, has (+1/0) shallow, about 0.013 eV from the conduction-band bottom by a hydrogen-like model.", "At a charge of +1, it has 4 Te at 2.79 Å, where Cd had 4 Te at 2.82 Å.", "At a charge of −1 it can rearrange, but the best such structure that was found misses being stable by 0.51 eV where it comes nearest: it has 3 Te at 3.02 Å and 3 Cd at 3.32 to 3.35 Å, where Cd had 4 Te at 2.82 Å (of which 1 Te is now 4.24 Å away), and lies 2.0 Å off the site.", "The defect's own relaxation in HSE06 gained 0.01 eV at +1, 0.00 eV at 0 and 0.01 eV at −1.", "A shallow level's depth isn't the hybrid's own, since the model takes the mass and permittivity that the study in r²SCAN used."], "on DD-RSH-CAM": ["Our DFT code then relaxed the perfect cell and three of the defect's structures in DD-RSH-CAM, on the same lattice but without dispersion forces. The perfect cell's atoms hardly moved. The valence-band top is the perfect cell's highest level, moved by DD-RSH-CAM's step from its k-point to the true top, and the gap of 2.0 eV is DD-RSH-CAM's by our DFT code. DD-RSH-CAM's share of exact exchange falls from 100% at short range to 13% at long range, which is the inverse of the crystal's electronic permittivity, and is half way between at 0.4 Å.", "At each structure's end our DFT code searched for a lower electronic state, with the net spin free. The atoms were held in that search, so it can miss a state that is lower only once they have moved. For the states that count it found none more than 0.03 eV lower.", "With r²SCAN+rVV10, VASP also relaxed the states that are stable or nearly so in a larger supercell, of 128 atoms whose images lie 18.4 Å apart, and corrected them likewise. That changed their energies by 0.00 eV at +1, −0.02 eV at 0 and +0.07 eV at −1. In that cell they and the perfect crystal were last relaxed with four k-points in place of one, which by itself changed their energies by up to 0.02 eV. But at 0 the run with four can't be used, as it didn't finish, moved the far atoms too or brought one of the defect's levels into a band. So the energy there is less sure, and takes that change from the nearest charge that has its own. DD-RSH-CAM wasn't run in that cell, and its energies at those charges are given the same changes. Any other charge takes the change of the nearest one that was repeated.", "As the Fermi level rises through the gap, the defect's charge goes from +1 to 0. (+1/0) is shallow: no deeper state of its electron was found, and a hydrogen-like model with a calculated band mass of 0.11 free-electron masses binds it by roughly 0.013 eV. No negative state was found to be stable in the gap (though the crossing (+1/−1) lies only 0.08 eV inside the conduction band).", "Counting from the valence-band top, the study from r²SCAN+rVV10's energies, in HSE06's gap of 1.6 eV, has (+1/0) shallow, about 0.013 eV from the conduction-band bottom by a hydrogen-like model.", "At a charge of +1, it has 4 Te at 2.81 Å, where Cd had 4 Te at 2.82 Å.", "At a charge of −1 it can rearrange, but the best such structure that was found misses being stable by 0.18 eV where it comes nearest: it has 3 Te at 3.01 Å and 3 Cd at 3.33 to 3.35 Å, where Cd had 4 Te at 2.82 Å (of which 1 Te is now 4.19 Å away), and lies 2.0 Å off the site.", "The defect's own relaxation in DD-RSH-CAM gained 0.01 eV at +1, 0.00 eV at 0 and 0.01 eV at −1.", "A shallow level's depth isn't the hybrid's own, since the model takes the mass and permittivity that the study in r²SCAN used."]}, "run_times": ["HSE06 single point, with a search for lower states, in our DFT code (54 atoms): 442 s on 8 vCPUs (AMD EPYC).", "HSE06 relaxation, with a search for lower states, in our DFT code, 4 runs (54 atoms): 151 to 1,404 s each on 8 vCPUs (AMD EPYC, Intel Xeon).", "HSE06 band edges of the host in our DFT code (2 atoms): 4 s on 16 vCPUs (AMD EPYC).", "DD-RSH-CAM single point, with a search for lower states, in our DFT code (54 atoms): 529 s on 8 vCPUs (AMD EPYC).", "DD-RSH-CAM relaxation, with a search for lower states, in our DFT code, 4 runs (54 atoms): 184 to 555 s each on 8 vCPUs (AMD EPYC).", "DD-RSH-CAM band edges of the host in our DFT code (2 atoms): 7 s on 16 vCPUs (AMD EPYC).", "HSE06 single point of a reference in our DFT code, 2 runs (1 to 2 atoms): 15 to 17 s each on 8 vCPUs (AMD EPYC).", "r²SCAN+rVV10 single point, with a search for lower states, in our DFT code, 2 runs (54 atoms): 55 to 72 s each on 8 vCPUs (AMD EPYC).", "r²SCAN+rVV10 single point of a reference in our DFT code, 2 runs (1 to 2 atoms): 3 to 4 s each on 8 vCPUs (AMD EPYC)."]}